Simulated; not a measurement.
{"formula": "Ta4C3N", "space_group": "Pm-3m", "property": "dilute substitutional solute", "of": {"solute": "Si"}, "method": {"name": "r²SCAN supercell, relaxed in a fixed cell and corrected for its strain", "program": "dft", "known_error": "In pure non-magnetic metals, plain r²SCAN missed 22 measured heats of solution by 0.13 eV on average and up to 0.5, 32 changes of volume by 0.6 Å³ and up to 3.8, with transition metals' the worst, and 18 bindings with a vacancy by 0.07 eV and up to 0.2, and all three heats at saturation were 0.3 to 0.7 eV too high; no compound was checked."}, "notes": ["One atom of Si took the place of one of Ta or N or C in a supercell of 72 atoms that repeats every 9.9 Å, and the atoms were relaxed in the fixed cell. Each of four unlike sites was calculated.", "No site between the atoms was calculated. Each relaxation kept its starting symmetry, so a lower form with less would have been missed. Zero-point motion and the entropy of vibrations are left out.", "An element's sites are numbered in the order in which the structure lists them.", "The values leave out spin–orbit coupling."], "values": {"replaces": "Ta", "site": ["Ta", "3c", 0, 0.5, 0.5], "heat_of_solution_from_its_element_eV": 1.54, "chemical_potential_of_the_replaced_atom_for_that_heat_from_its_element_eV": -1.38, "heat_of_solution_at_saturation_eV": 2.62, "change_of_volume_Å3_per_solute_atom": -3.6, "strongest_binding_with_a_neighbouring_vacancy_that_is_not_rare_at_that_chemical_potential_eV": -0.1, "that_vacancy_is_of": "Ta"}, "structure": {"cell": {"a": 4.445}, "sites": [["Ta", "1a", 0, 0, 0], ["Ta", "3c", 0, 0.5, 0.5], ["C", "3d", 0.5, 0, 0], ["N", "1b", 0.5, 0.5, 0.5]], "relaxed_in": "r²SCAN", "starting_structure": "an ordered model of a disordered alloy, made by putting other elements into a structure from the Materials Project or the Crystallography Open Database and relaxing it with the learned potential PET-OMat"}, "ground_state": {"method": "r²SCAN", "program": "dft", "energy_above_hull_meV_per_atom": 81, "magnetic_order": "none"}, "notes_on_the_results": {"notes": ["Its heat of solution on Ta2 is 1.54 eV, counted from Si (space group Fd-3m). That is for the growth of the host that favours the solute most, with a chemical potential, counted from the element at 0 K, of −1.38 eV for Ta, in equilibrium with elemental C and solid TaN from the Materials Project. It would be 2.15 eV on Ta1, 3.50 eV on N and 3.71 eV on C, in the growth that favours each. So those differences aren't site preferences. In a growth in which the host is poorest in Ta, the Si prefers the site of Ta2 to that of N by 2.32 eV. In a growth in which the host is poorest in N, the Si prefers the site of Ta2 to that of N by 1.61 eV. In a growth in which the host is poorest in C, the Si prefers the site of Ta2 to that of N by 1.61 eV. At saturation the heat on Ta2 is 2.62 eV, with chemical potentials, counted from the elements at 0 K, of −0.73 eV for Si and −1.02 eV for Ta, in equilibrium with solid TaC from the Materials Project, solid Ta₆C₅ (structure by analogy) and solid Si₃N₄ from the Materials Project. That heat depends on how stable solid Ta₆C₅ really is, for which only a predicted structure was used. The higher that is, the less dissolves. The host lies 81 meV per atom above its competing phases, which set the chemical potentials. Its own atoms' are on average that much higher, and one element's may be several times that, which would shift the heats.", "Relaxing moves the nearest atoms: 4 C by 0.15 Å inwards on average; 2 N by 0.19 Å inwards on average. By the cell's stress and the host's bulk modulus, each atom of Si would shrink the crystal by 3.6 Å³, or 33% of a mean atom's volume. For the fixed cell's strain, 0.01 eV has been taken off its energy there. No moment was put on the solute.", "Its binding energy with a vacancy of Ta2 at 3.14 Å is −0.10 eV, so they repel. There the Si, which is on Ta2, moves 0.63 Å towards the empty site, which is 20% of the way. With other neighbours it is −0.27 eV for Ta1 at 3.14 Å, −0.40 eV for C at 2.22 Å and −0.44 eV for N at 2.22 Å. Each is counted from the solute and the vacancy in cells of their own, with every cell corrected for its strain. A lone vacancy takes 0.15 eV on Ta2, 0.26 eV on N, 0.37 eV on C and 1.62 eV on Ta1, in the growth for which the heat of solution is given. A kind that takes over 0.3 eV more than the cheapest is rare, and its binding doesn't count."]}, "run_times": {"this_property": ["Choice of a supercell: 2 s on 16 vCPUs (AMD EPYC).", "r²SCAN single point, 3 runs (8 atoms, 1,458 k-points): 8 to 10 s each on 4 vCPUs (AMD EPYC), summing to 27 s.", "r²SCAN single point, 24 runs: from 26 s (71 atoms, 3×3×3 k-mesh, spin-polarised) to 5.6 min (71 atoms, 162 k-points) on 16 vCPUs (AMD EPYC), summing to 47 min.", "r²SCAN relaxation in a fixed cell, 24 runs (3×3×3 k-mesh): from 23 s (72 atoms, 5 steps) to 3.2 min (71 atoms, 10 steps) on 16 vCPUs, summing to 32 min.", "Together these used 21 vCPU-hours.", "Its runs, timed or not, include those on the perfect crystal, but not any shared ones behind its elements' energies and its competing phases."]}}